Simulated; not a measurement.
{"formula": "Pt2AuGa4", "space_group": "C2/m", "property": "electric field gradients and quadrupole couplings", "method": {"name": "r²SCAN", "program": "dft", "known_error": "These runs use's own PAW data, which differ from the ground state's."}, "notes": ["The gradients are for atoms at rest. Vzz is the tensor's principal value of largest size. A coupling is the size of eQVzz/h, for the isotope's tabulated quadrupole moment Q (Stone, IAEA, INDC(NDS)-0833, 2021). A site's number counts its element's sites in the structure's order.", "Spin–orbit coupling is left out, which can move the gradients at and beside Pt and Au. In our tests it moved some heavy elements' by next to nothing, and Bi's in Bi₂Se₃ by over half.", "We haven't compared a gradient at Pt with measurement, so the known error doesn't cover it."], "caution": "Some of these results are doubtful; see the notes after them.", "structure": {"cell": {"a": 6.836, "b": 3.919, "c": 9.496, "beta": 103.92}, "sites": [["Pt", "4i", 0.0991, 0, 0.2985], ["Au", "2a", 0, 0, 0], ["Ga", "4i", 0.1931, 0, 0.5816], ["Ga", "4i", 0.385, 0, 0.1605]], "relaxed_in": "r²SCAN", "starting_structure": "a calculated one from the Alexandria database"}, "values": {"sites": {"Pt": {"Vzz_1e21_V_per_m2": -23.6, "asymmetry": 0.05}, "Au": {"Vzz_1e21_V_per_m2": -35.7, "asymmetry": 0.03, "Vzz_axis": "towards a neighbouring Pt", "isotope": "197Au", "quadrupole_coupling_size_MHz": 472, "highest_NQR_line_MHz": 236}, "Ga1": {"Vzz_1e21_V_per_m2": -3.55, "asymmetry": 0.09, "isotope": "69Ga", "quadrupole_coupling_size_MHz": 14.7, "highest_NQR_line_MHz": 7.34}, "Ga2": {"Vzz_1e21_V_per_m2": 3.74, "asymmetry": 0.12, "isotope": "69Ga", "quadrupole_coupling_size_MHz": 15.5, "highest_NQR_line_MHz": 7.75}}}, "ground_state": {"method": "r²SCAN", "program": "dft", "energy_above_hull_meV_per_atom": 17, "magnetic_order": "none"}, "notes_on_the_results": {"notes": ["By Löwdin's projections in the DFT code, Au's d orbitals hold 9.56 electrons, and dxy + dx²−y² − (dxz + dyz)/2 − dz² is +0.05, with z along the axis of Vzz. These counts move charge from anions to cations, so they compare only between sites with like neighbours, and to about 0.03 electron. A positive imbalance makes Vzz more positive, but uneven p orbitals, which aren't counted, often outweigh it.", "The gradient at Pt is what is left of large parts that cancel.", "The gradient at Au is less sure than the known error says. Those of linear gold(I) were 11 to 38% too small, and those of square-planar gold(III) up to 1.9 mm/s off, most of all where the measured one is near zero.", "At Pt, Ga1 and Ga2, a coarser mesh of k-points may change the gradient by up to a quarter, or by 0.04 × 10²¹ V/m² where it is small.", "The remaining notes are on the crystal's structure and ground state.", "The crystal's structure is within 0.1 Å of space group R-3m."]}, "run_times": {"this_property": ["r²SCAN single point with electric field gradients (7 atoms, 3,528 k-points): 50 s on 16 vCPUs (Intel Xeon).", "r²SCAN single point with electric field gradients on a coarser k-mesh as a check (7 atoms, 1,536 k-points): 44 s on 4 vCPUs (Intel Xeon).", "r²SCAN single point (7 atoms, 784 k-points): 15 s on 16 vCPUs (AMD EPYC).", "Together these used 20 vCPU-minutes."]}}